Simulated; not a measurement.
{"formula": "K2Pt(IO3)6", "space_group": "R-3", "property": "Bader charges", "method": {"name": "r²SCAN, with Bader's analysis of the density", "program": "our DFT code", "known_error": "In our tests on over 100 crystals, our DFT code's and VASP's mean charges of an element differed by 0.01 e in the median, and by about 0.3 e at most, in perchlorates, where our DFT code's match a calculation with all the electrons."}, "notes": ["Sites are numbered by element in the order of the structure's list, and are given only where an element's atoms differ by 0.05 e or more.", "A Bader charge is not an oxidation state: in a salt it's usually smaller, and in an alloy it also counts how the atoms share the space.", "Our own script averages the atoms' charges, and gives any maximum of the density on a bond between two like atoms of a non-metal or metalloid to those atoms.", "The values leave out spin–orbit coupling.", "The remaining notes are on the crystal's structure and ground state.", "In our tests on compounds of Rh, Ir, Pd, Pt or Au with oxygen or a halogen, the gap in r²SCAN was typically 30 to 50% narrower than HSE06's, which may itself be too wide.", "With spin–orbit coupling a gap in r²SCAN is usually too narrow, so it needn't be nearer the real one than the gap without."], "values": {"mean_charges_e": {"K": 0.9, "Pt": 1.71, "I": 2.68, "O": -1.09}, "charges_of_unlike_sites_e": {"O1": -1.13, "O2": -1.04, "O3": -1.1}, "mean_basin_volumes_Å3": {"K": 19.5, "Pt": 12.4, "I": 16.2, "O": 14.8}}, "structure": {"cell": {"a": 11.241, "c": 11.403}, "sites": [["K", "6c", 0, 0, 0.3247], ["Pt", "3a", 0, 0, 0], ["I", "18f", 0.0182, 0.4093, 0.7749], ["O", "18f", 0.0536, 0.5716, 0.3607], ["O", "18f", 0.0744, 0.9121, 0.108], ["O", "18f", 0.0672, 0.5399, 0.119]], "relaxed_in": "r²SCAN", "starting_structure": "a calculated one from the Materials Cloud three-dimensional crystals database, as copied in the data set Massive Atomic Diversity"}, "ground_state": {"method": "r²SCAN", "program": "our DFT code", "energy_above_hull_meV_per_atom": 0, "magnetic_order": "none"}, "run_times": {"this_property": ["Our DFT code, r²SCAN single point with Bader charges (27 atoms, 5×5×5 k-mesh): 13 s on 16 vCPUs (AMD EPYC)."]}}